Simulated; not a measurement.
{"formula": "Ca2EuAsCl3", "space_group": "P4/mmm", "property": "Mössbauer parameters", "of": {"nucleus": "151Eu"}, "method": {"name": "r²SCAN+rVV10", "program": "dft", "known_error": "In our tests its isomer shifts missed 26 measured ones by 1.3 mm/s on average, of a range of 14."}, "notes": ["The parameters are for atoms at rest. Velocities are for the γ ray of 21.54 keV. The coupling is eQVzz, for the ground level's tabulated quadrupole moment Q of +903 mb (Stone, IAEA, INDC(NDS)-0833, 2021).", "The isomer shift is against EuF₃, from the density at the nucleus by a straight line that is fitted to the measured shifts of 26 sites. It spreads the shifts of Eu(II) about half as widely again as they are measured. For Eu(III) it has held only in oxides and a fluoride. Beside Cl and Br, r²SCAN left that ion partly divalent, and its shift 4 mm/s too low. We haven't compared this nucleus's calculated couplings with measured ones.", "Spin–orbit coupling is left out, which can move the gradients at and beside Eu. In our tests it moved some heavy elements' by next to nothing, and Bi's in Bi₂Se₃ by over half.", "The gradients are those of the magnetic state, whose order, uneven filling of the orbitals or slight distortion can give a site a gradient or an asymmetry that the structure's symmetry forbids.", "In a metal, Eu that is really trivalent or of intermediate valence can come out too nearly divalent, with a shift that is several mm/s too low.", "The remaining notes are on the crystal's structure and ground state.", "r²SCAN can make the volume of a compound of divalent Eu 5% too small."], "caution": "The crystal's structure or ground state is in some doubt; see the notes after the results.", "structure": {"cell": {"a": 5.759, "c": 5.87}, "sites": [["Ca", "2e", 0, 0.5, 0.5], ["Eu", "1a", 0, 0, 0], ["As", "1b", 0, 0, 0.5], ["Cl", "1d", 0.5, 0.5, 0.5], ["Cl", "2f", 0, 0.5, 0]], "relaxed_in": "r²SCAN+rVV10", "starting_structure": "a calculated one from the Open Quantum Materials Database"}, "values": {"sites": {"Eu": {"isomer_shift_mm_per_s": -11.5, "quadrupole_coupling_mm_per_s": -23.52, "Vzz_1e21_V_per_m2": -18.7, "asymmetry": 0, "Vzz_axis": "along c (towards a neighbouring As)"}}}, "ground_state": {"method": "r²SCAN+rVV10", "program": "dft", "energy_above_hull_meV_per_atom": 22, "magnetic_order": "ferromagnetic", "kind_of_order_is_decided_in_this_method": false}, "notes_on_the_results": {"notes": ["No hyperfine field is given, since in our tests at Eu and Gd its contact part was 3 to 8 times the whole measured field.", "The remaining notes are on the crystal's structure and ground state.", "The magnetic order is undecided, since the lowest states are too close to rank with confidence.", "The gap depends on the order: in r²SCAN+rVV10 and on the same k-points, another state, with opposed spins and no net moment, has a gap of 0.25 eV.", "r²SCAN puts europium's filled 4f states too high, which often closes a gap, and then makes its magnetic order unreliable. In that functional the crystal's electrons nearly fill whole bands, so the real one may well be a semiconductor.", "r²SCAN+rVV10 can choose the wrong magnetic order in a metal."]}, "run_times": {"this_property": ["r²SCAN+rVV10 single point with electric field gradients, 2 runs (7 atoms, spin-polarised): 35 s (972 k-points) and 78 s (2,016 k-points) on 16 vCPUs (Intel Xeon)."]}}